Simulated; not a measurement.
{"material": "amorphous SiO₂/largely crystalline HfO₂ with an oxide layer of 75% Gd and 25% Sr", "family": "dipole layers between amorphous silica and largely crystalline hafnia", "design": {"dopant": "Sr", "codopant": "Gd", "share": 75}, "added_cations_1e14_per_cm2": {"Gd": 5.44, "Sr": 1.81}, "method": "Learned potentials made this structure. NEP89 quenched the two films, and PET-MAD relaxed them, and then, with every mass set to 25 u, melted the middle of the stack at 5000 K, held it at 3200 K for 4.5 ps, cooled it to 1400 K in 9 ps and then to 100 K, and relaxed it. r²SCAN in VASP at 420 eV (PAW, Γ point, dipole correction) then relaxed it for up to 12 steps, towards 0.12 eV/Å. Atoms tagged 0 stayed where the potentials put them, and those tagged 2 moved as one body. A threshold shift is the vacuum step of a blank, which is the same stack with a layer of HfO₂, less this stack's. The learned potential is poor for open 4f shells, so it melted Y in place of Gd, and only the DFT relaxation tells the two apart. There Gd is trivalent, with its 4f electrons held in the core, so their levels are left out of the gap. Our DFT code has no PAW file of Eu, Gd or Yb with 4f in the core, so VASP calculated these cells. The undoped ones are our DFT code's.", "check_against_measurements": "This method missed its check: for six elements, differences between mean shifts were 0.32 V off, where 0.25 was allowed and predicting no change gives 0.44. That supports a large change's direction, and not its size. The other quantities are unchecked. Measured with Gd alone, in other stacks: about −0.35 V from a cap of unknown dose, though +0.11 V without the gate's silicon overlayer (Caraveo-Frescas et al., Applied Physics Letters, 2012). Measured with Sr alone, in other stacks: the most negative of five caps of unknown dose (Kirsch et al., Applied Physics Letters, 2008), whose shifts were 0.25 to 0.6 V in size (Sivasubramani et al., VLSI Symposium 2007).", "limits": "There is no silicon channel, gate metal or fixed charge, and the layer was put at the interface by hand. The potentials have no explicit long-range electrostatics. PET-MAD's energies favour large dipoles more than r²SCAN's do, so it probably exaggerates differences between layers. The slab's free faces can set its gap. The melt's height is fixed by an assumed volume for each oxide, which the added thickness mostly repeats.", "note": "This is one small glass. Its step scatters from glass to glass by 0.6 to 1.2 V, depending on the layer, so only the mean of many is a prediction. A state's shares are of its weight inside VASP's PAW spheres, and another division would give other shares.", "zero_of_the_shifts": "The blank only adds HfO₂ to HfO₂, which should shift nothing, yet its vacuum step lies 0.26 ± 0.05 V from that of the stack with no layer, for an unknown cause. So the zero of these shifts is unsure by about that much, and those from the blank were mostly more negative than the measured ones.", "threshold_shift_of_all_cells_V": {"mean": -0.618, "standard_error": 0.074, "cells": 128, "mean_from_the_stack_with_no_layer": -0.353}, "r2SCAN": {"vacuum_step_hafnia_less_silica_eV": -0.418, "slab_gap_eV": 4.446, "highest_filled_state_shares": {"O": 0.98, "Si": 0.01, "Hf": 0.01, "Gd": 0.01, "Sr": 0.01}, "lowest_empty_state_shares": {"O": 0.14, "Si": 0.0, "Hf": 0.86, "Gd": 0.01, "Sr": 0.0}, "threshold_shift_V": -1.358, "largest_force_left_eV_per_angstrom": 0.651, "dopants": {"Gd": {"effective_coordination_number": 5.08, "oxygen_bond_angstrom": 2.277, "share_of_its_oxygens_on_Si": 0.4, "share_of_its_oxygens_on_Hf": 0.64}, "Sr": {"effective_coordination_number": 4.47, "oxygen_bond_angstrom": 2.494, "share_of_its_oxygens_on_Si": 0.6, "share_of_its_oxygens_on_Hf": 0.7}}, "Si_O_Si_bridges": 39, "oxygens_on_one_Si": 18, "O_O_bonds": 0}, "structure_from_the_learned_potentials": {"cell_angstrom": [10.5, 10.5, 30.0], "elements": "O O Si O Si Si Si O O O O Si O O O O O O O Si O Si O Si O Si Si O O Si O Si O O O O O Si O O Si O Si Si O O Si O O O O Si Si O O O Si O Si O O O O O O O O Si O Si Si O O O O O Hf O O Hf Hf Hf O O Hf O O O O O Hf O O Hf Hf Hf Hf O O O O O Hf O Hf O O O Hf O O O O O O O Hf Hf Hf Hf Hf O Hf Hf O O O O O O Hf O O Hf O O O Hf O O Hf O O O O O O Gd Gd Gd O O O O Gd Sr O Gd O O Gd O Sr", "tags": "1010111001001001011010101001001001000011101110100000010011100111011000101121211111112112222112121211112112212112222211111121211111112111122111111111111111111111111", "positions_angstrom": [[3.498, 1.334, 10.35], [4.858, 1.587, 7.968], [4.935, 6.756, 9.901], [4.294, 5.002, 7.046], [1.35, 3.113, 13.532], [3.484, 1.65, 11.96], [4.101, 4.354, 18.077], [9.667, 4.363, 6.45], [8.791, 8.791, 8.594], [3.316, 0.336, 12.887], [9.619, 6.216, 8.114], [8.195, 3.984, 7.071], [4.223, 5.696, 10.868], [8.882, 0.385, 5.499], [7.023, 5.058, 6.715], [9.41, 3.508, 11.094], [2.601, 3.229, 6.234], [10.384, 8.12, 13.131], [7.289, 2.067, 10.427], [2.325, 1.642, 6.335], [1.934, 7.164, 17.89], [7.65, 1.052, 6.345], [5.203, 0.574, 15.19], [9.894, 7.629, 8.85], [5.251, 6.034, 14.044], [5.708, 5.776, 7.303], [1.197, 8.036, 6.574], [8.863, 6.087, 12.557], [0.794, 8.129, 8.172], [0.125, 5.529, 7.02], [5.752, 7.893, 10.766], [8.999, 10.402, 8.599], [2.305, 1.253, 7.938], [2.389, 3.776, 14.645], [0.942, 1.291, 5.592], [7.701, 0.554, 7.897], [5.988, 5.991, 8.89], [3.509, 1.893, 8.845], [6.622, 10.346, 11.54], [8.166, 8.462, 11.817], [1.387, 7.579, 13.885], [0.524, 9.231, 5.722], [6.563, 8.71, 11.894], [5.438, 7.485, 14.67], [0.423, 4.307, 13.026], [8.339, 3.732, 8.668], [2.097, 4.975, 15.736], [3.242, 3.494, 8.854], [4.696, 9.592, 7.411], [5.389, 7.23, 6.641], [7.774, 2.646, 6.292], [4.857, 0.524, 6.71], [4.173, 8.086, 7.318], [7.122, 4.568, 11.114], [3.883, 7.493, 8.812], [3.593, 0.827, 5.726], [8.032, 3.538, 10.262], [5.983, 8.492, 13.392], [9.408, 7.455, 11.986], [1.544, 5.079, 7.68], [6.196, 0.616, 5.811], [0.53, 1.896, 14.205], [2.236, 2.698, 12.21], [10.115, 7.317, 10.471], [0.556, 6.672, 5.953], [9.129, 0.243, 10.156], [2.184, 7.065, 12.632], [10.387, 0.167, 6.079], [2.803, 8.039, 6.458], [2.924, 4.26, 7.449], [7.979, 0.801, 11.143], [10.269, 0.291, 7.689], [5.011, 2.884, 21.225], [7.682, 9.881, 20.167], [6.082, 4.637, 22.677], [8.996, 4.439, 15.041], [1.807, 6.383, 23.654], [5.01, 6.374, 21.271], [5.226, 7.536, 18.71], [1.447, 6.506, 19.785], [3.607, 8.325, 18.076], [6.746, 6.653, 17.946], [3.047, 1.08, 19.95], [8.441, 8.051, 21.731], [9.492, 1.135, 23.432], [8.447, 1.193, 21.707], [0.477, 8.115, 20.525], [6.08, 1.136, 22.685], [8.278, 2.884, 23.779], [3.137, 8.135, 23.616], [6.97, 6.389, 22.059], [7.659, 2.976, 20.056], [4.528, 2.786, 17.78], [1.807, 9.88, 23.658], [4.088, 8.123, 21.796], [6.97, 2.886, 22.06], [1.367, 2.82, 19.951], [8.276, 6.379, 23.774], [3.258, 4.632, 19.483], [2.096, 9.866, 18.191], [10.017, 9.83, 18.967], [9.678, 7.474, 15.846], [9.494, 4.635, 23.419], [6.423, 7.489, 15.991], [9.012, 4.609, 19.632], [3.133, 1.133, 23.605], [0.056, 2.877, 22.716], [7.581, 6.392, 19.942], [6.97, 9.887, 22.062], [8.52, 4.719, 21.664], [2.51, 6.289, 21.722], [8.276, 9.881, 23.785], [0.055, 6.382, 22.718], [0.054, 9.881, 22.727], [6.08, 8.137, 22.686], [0.767, 4.63, 24.492], [4.062, 4.636, 21.753], [4.087, 1.13, 21.783], [8.832, 4.194, 12.991], [9.67, 5.644, 16.397], [3.458, 10.202, 14.782], [1.53, 6.352, 15.049], [9.492, 8.135, 23.428], [8.943, 8.208, 19.746], [3.135, 4.637, 23.604], [3.008, 8.194, 19.993], [1.921, 2.455, 18.107], [2.537, 9.899, 21.835], [0.381, 1.167, 20.453], [0.806, 4.464, 16.599], [3.474, 1.091, 17.912], [5.008, 9.881, 21.253], [0.767, 1.135, 24.501], [8.749, 1.165, 19.559], [7.675, 1.083, 17.864], [5.587, 4.977, 17.984], [10.028, 6.491, 18.82], [1.806, 2.882, 23.652], [0.766, 8.129, 24.499], [4.704, 10.02, 17.635], [1.378, 9.934, 20.102], [9.883, 2.853, 18.758], [0.532, 4.661, 20.253], [2.518, 2.969, 21.74], [4.813, 2.429, 12.406], [7.822, 10.486, 14.865], [8.632, 1.075, 12.574], [5.461, 4.554, 12.485], [0.321, 8.812, 17.04], [6.492, 1.217, 13.589], [8.207, 5.043, 17.684], [10.206, 0.17, 16.21], [4.134, 8.317, 15.266], [2.563, 0.922, 16.066], [0.57, 2.087, 16.499], [1.73, 5.368, 11.102], [3.351, 5.009, 16.751], [9.822, 10.362, 14.118], [1.565, 8.99, 14.738], [7.054, 3.332, 13.64], [6.874, 9.886, 16.711], [7.991, 8.287, 17.954], [6.873, 3.155, 16.866]]}, "structure_after_r2SCAN": {"cell_angstrom": [10.5, 10.5, 30.0], "elements": "O O Si O Si Si Si O O O O Si O O O O O O O Si O Si O Si O Si Si O O Si O Si O O O O O Si O O Si O Si Si O O Si O O O O Si Si O O O Si O Si O O O O O O O O Si O Si Si O O O O O Hf O O Hf Hf Hf O O Hf O O O O O Hf O O Hf Hf Hf Hf O O O O O Hf O Hf O O O Hf O O O O O O O Hf Hf Hf Hf Hf O Hf Hf O O O O O O Hf O O Hf O O O Hf O O Hf O O O O O O Gd Gd Gd O O O O Gd Sr O Gd O O Gd O Sr", "tags": "1010111001001001011010101001001001000011101110100000010011100111011000101121211111112112222112121211112112212112222211111121211111112111122111111111111111111111111", "positions_angstrom": [[3.58, 1.377, 10.341], [4.858, 1.587, 7.968], [5.013, 6.834, 9.889], [4.294, 5.002, 7.046], [1.492, 3.683, 13.194], [3.61, 1.927, 11.873], [4.24, 4.898, 17.767], [9.667, 4.363, 6.45], [8.791, 8.791, 8.594], [3.428, 0.636, 12.805], [9.619, 6.216, 8.114], [8.195, 3.984, 7.071], [4.288, 5.843, 10.899], [8.882, 0.385, 5.499], [7.023, 5.058, 6.715], [9.312, 3.637, 11.166], [2.601, 3.229, 6.234], [10.48, 8.205, 12.931], [7.247, 2.211, 10.415], [2.325, 1.642, 6.335], [2.118, 7.7, 17.515], [7.65, 1.052, 6.345], [5.267, 0.948, 15.078], [9.894, 7.629, 8.85], [5.126, 6.356, 13.978], [5.708, 5.776, 7.303], [1.197, 8.036, 6.574], [8.813, 6.094, 12.685], [0.794, 8.129, 8.172], [0.125, 5.529, 7.02], [5.832, 8.004, 10.682], [8.999, 10.402, 8.599], [2.305, 1.253, 7.938], [2.42, 4.17, 14.473], [0.942, 1.291, 5.592], [7.701, 0.554, 7.897], [5.988, 5.991, 8.89], [3.509, 1.893, 8.845], [6.685, 10.458, 11.426], [8.137, 8.478, 11.907], [1.589, 8.035, 13.537], [0.524, 9.231, 5.722], [6.562, 8.862, 11.837], [5.431, 7.793, 14.586], [0.728, 4.966, 12.611], [8.339, 3.732, 8.668], [2.338, 5.514, 15.45], [3.242, 3.494, 8.854], [4.696, 9.592, 7.411], [5.389, 7.23, 6.641], [7.774, 2.646, 6.292], [4.857, 0.524, 6.71], [4.173, 8.086, 7.318], [7.007, 4.798, 10.88], [3.883, 7.493, 8.812], [3.593, 0.827, 5.726], [7.978, 3.698, 10.266], [5.854, 8.8, 13.29], [9.365, 7.433, 12.022], [1.544, 5.079, 7.68], [6.196, 0.616, 5.811], [0.26, 2.707, 13.709], [2.4, 3.014, 12.033], [10.032, 7.302, 10.465], [0.556, 6.672, 5.953], [9.146, 0.33, 10.12], [2.446, 7.856, 12.237], [10.387, 0.167, 6.079], [2.803, 8.039, 6.458], [2.924, 4.26, 7.449], [7.992, 0.952, 11.054], [10.269, 0.291, 7.689], [5.115, 3.454, 20.816], [7.762, 10.413, 19.716], [6.181, 5.204, 22.26], [9.429, 4.511, 15.192], [1.906, 6.95, 23.237], [5.133, 6.939, 20.841], [5.542, 8.363, 18.216], [1.629, 7.02, 19.365], [3.764, 8.904, 17.692], [6.9, 7.141, 17.647], [3.094, 1.674, 19.554], [8.535, 8.657, 21.341], [9.591, 1.701, 23.015], [8.535, 1.71, 21.301], [0.604, 8.641, 20.025], [6.179, 1.703, 22.268], [8.377, 3.451, 23.362], [3.236, 8.702, 23.198], [7.069, 6.956, 21.642], [7.78, 3.518, 19.686], [4.626, 3.336, 17.437], [1.906, 10.447, 23.241], [4.205, 8.692, 21.398], [7.07, 3.452, 21.642], [1.474, 3.393, 19.57], [8.375, 6.946, 23.357], [3.294, 5.183, 19.105], [2.191, 10.388, 17.829], [10.113, 10.444, 18.656], [9.941, 7.856, 15.481], [9.593, 5.202, 23.002], [6.614, 7.703, 15.703], [9.126, 5.128, 19.303], [3.232, 1.699, 23.188], [0.155, 3.444, 22.299], [7.774, 6.973, 19.606], [7.07, 10.453, 21.645], [8.589, 5.262, 21.286], [2.63, 6.84, 21.325], [8.375, 10.447, 23.368], [0.154, 6.949, 22.301], [0.153, 10.447, 22.31], [6.179, 8.703, 22.269], [0.866, 5.197, 24.075], [4.176, 5.206, 21.373], [4.186, 1.705, 21.373], [9.196, 4.18, 13.129], [9.9, 6.167, 16.328], [3.53, 10.569, 14.662], [1.934, 6.806, 14.588], [9.591, 8.702, 23.011], [9.076, 8.783, 19.391], [3.234, 5.203, 23.187], [3.178, 8.679, 19.605], [1.933, 3.017, 17.702], [2.648, 10.449, 21.423], [0.49, 1.748, 20.097], [1.108, 5.203, 16.462], [3.465, 1.705, 17.494], [5.11, 10.456, 20.854], [0.866, 1.702, 24.084], [8.904, 1.71, 19.202], [7.893, 1.641, 17.486], [5.705, 5.544, 17.882], [10.212, 6.941, 18.331], [1.905, 3.448, 23.235], [0.865, 8.696, 24.082], [4.724, 10.678, 17.433], [1.495, 10.519, 19.723], [9.986, 3.426, 18.402], [0.631, 5.22, 19.908], [2.635, 3.537, 21.346], [4.953, 2.698, 12.291], [7.846, 10.597, 14.7], [8.674, 1.26, 12.46], [5.611, 4.824, 12.482], [0.404, 9.33, 16.762], [6.563, 1.46, 13.475], [8.286, 5.543, 17.41], [10.362, 0.716, 15.829], [4.258, 8.699, 15.39], [2.594, 1.449, 15.661], [0.434, 2.795, 16.104], [1.918, 6.11, 10.794], [3.65, 5.555, 16.382], [9.824, 10.51, 13.89], [1.654, 9.427, 14.439], [7.287, 3.591, 13.691], [6.9, 10.34, 16.675], [8.287, 8.715, 17.552], [7.018, 3.671, 16.513]]}, "run_times": ["melt and quench of 2 cells with the learned potential PET-MAD, 64 runs (163 atoms): 2,127 to 6,183 s each on 4 vCPUs (AMD EPYC, Intel Xeon).", "r²SCAN relaxation in VASP, 128 runs (163 atoms): 764 to 6,133 s each on 16 vCPUs (AMD EPYC, Intel Xeon).", "HSE06 single point in VASP, 4 runs (163 atoms): 1,410 to 1,821 s each on 16 vCPUs (AMD EPYC, Intel Xeon)."]}